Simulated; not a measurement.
{"formula": "ScCoC2", "space_group": "Amm2", "property": "relaxed structure and formation energy", "method": {"name": "r²SCAN", "program": "dft", "known_error": "On alloys and other crystals with few anions or none in our tests, it missed measured formation enthalpies by 0.05 eV per atom and volumes by 1.5% on average. Its competing phases and elements may have used any of our builds. Put on one zero, their energies agreed within 0.13 meV per atom in nine of ten, but about one magnetic run in fifty ended in another state."}, "notes": ["A learned potential took the relaxation's first steps, and DFT finished it. No distortion of lower symmetry was looked for, except any that an order of spins or orbitals brings, so the crystal may be unstable against one.", "The hull is built from a list of measured and predicted phases of these elements, in the same method. Most of those were relaxed by a learned potential and then loosely by DFT, which in a few left the potential's cell as it was.", "In our tests the cohesive energies of 22 transition metals missed by 0.4 eV per atom on average, and a compound carries its elements' errors in proportion.", "The states at the Fermi level are averaged over about 0.1 eV.", "The formation energy is relative to hcp Sc (ferromagnetic in r²SCAN, unlike the real metal; the moments lower that metal by about 40 meV per Sc atom), ferromagnetic fcc Co (lower in r²SCAN than its usual form) and graphite.", "r²SCAN puts the magnetic metals Cr, Fe and Co too low in energy beside many of their compounds, so one that has been made can seem unstable, most of all where that element is among its competing phases. In our tests, the formation energies of CoSb, Co₂P, Zr₂Co, HfCo₂, FeGe, FeSi and Cr₃Si lay about 0.1 to 0.2 eV per atom above measured ones, but those of Pt's alloys with Cr or Fe (CrPt₃, FePt, FePt₃ and Fe₃Pt) lay about as far below."], "structure": {"cell": {"a": 3.25, "b": 4.421, "c": 5.801}, "sites": [["Sc", "2a", 0, 0, 0], ["Co", "2b", 0.5, 0, 0.3806], ["C", "4e", 0.5, 0.1546, 0.6943]], "relaxed_in": "r²SCAN", "before_relaxation": {"source": "a calculated one from the Alexandria database", "space_group": "Amm2", "cell": {"a": 3.253, "b": 4.467, "c": 5.832}, "sites": [["Sc", "2a", 0, 0, 0], ["Co", "2b", 0.5, 0, 0.3799], ["C", "4e", 0.5, 0.1536, 0.6955]]}}, "values": {"formation_energy_eV_per_atom": -0.354, "energy_above_hull_meV_per_atom": 2, "cohesive_energy_eV_per_atom": 6.35, "band_gap_eV": 0.0, "states_at_fermi_level_per_eV_per_atom": 0.36, "unenhanced_sommerfeld_coefficient_mJ_per_K2_per_mol_of_atoms": 0.86, "density_g_per_cm3": 5.1, "volume_Å3_per_atom": 10.42, "magnetic_order": "none", "dimensions_of_bonding": 3, "is_polar": true, "nearest_neighbours_Å": {"C–C": 1.37, "Co–C": 1.87, "Sc–C": 2.5}, "neighbours": {"Sc": "8 C at 2.50 Å, 6 Co (2 at 2.74 and 4 at 2.83 Å) and 2 Sc at 3.25 Å", "Co": "4 C (2 at 1.87 and 2 at 1.94 Å) and 6 Sc (2 at 2.74 and 4 at 2.83 Å)", "C": "1 C at 1.37 Å, 2 Co at 1.87 and 1.94 Å and 4 Sc at 2.50 Å"}, "shortest_distances_of_other_pairs_Å": {"Co–Co": 3.25}, "lowest_mixture_of_other_formulas": [{"formula": "Sc3CoC4", "space_group": "Immm", "share_of_atoms": 0.667, "formation_energy_eV_per_atom": -0.535, "structure_is_from": "the Materials Project"}, {"formula": "C", "share_of_atoms": 0.167}, {"formula": "Co", "share_of_atoms": 0.167}], "energy_above_that_mixture_meV_per_atom": 2}, "notes_on_the_results": {"notes": ["Through its 8 C, Sc shares faces with 2 Sc, edges with 4 Sc and 8 Co, and corners with 8 Sc. Through its 4 C, Co shares edges with 8 Sc, and corners with 4 Co (Co–C–Co 146°).", "Another structure of this formula, one from the Materials Project in space group P4/nmm, lies 7 meV per atom above the crystal.", "The relaxed crystal is itself among the listed phases, one built by analogy with a form of LuCoC₂.", "No lower state came from starting with parallel or opposed spins."]}, "run_times": {"relaxation_and_ground_state": ["The learned potential PET-OMat, first guess at the structure, which DFT may not use (4 atoms): 7 s on 4 vCPUs (AMD EPYC).", "r²SCAN single point, 12 runs: from 8 s (4 atoms, 800 k-points, light settings) to 51 s (8 atoms, 384 k-points, spin-polarised, light settings) on 4 vCPUs (Intel Xeon), summing to 3.8 min.", "r²SCAN relaxation (4 atoms, 900 k-points, 5 steps): 18 s on 4 vCPUs (Intel Xeon).", "r²SCAN relaxation (4 atoms, 4,950 k-points, 6 steps): 27 s on 16 vCPUs (Intel Xeon).", "r²SCAN single point with band energies (4 atoms, 972 k-points, bands at 790 k-points): 25 s on 4 vCPUs (Intel Xeon).", "Together these used 26 vCPU-minutes."]}}